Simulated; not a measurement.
{"title": "Hf dissolved in TaC", "series": ["Guests in TaC, on the Ta site", "Hf in conducting carbides, on a metal's site"], "method": "Plane-wave PAW DFT in our DFT code, in a neutral periodic cell of the ideal crystal, of fixed size, at 0 K, with no zero-point energy or spin–orbit coupling. The learned potential PET-OMat-S 1.0 proposed starting structures, and gives none of the values. r²SCAN relaxed them with quicker settings: a 2×2×2 k-mesh, a smearing of 0.2 eV, coarser grids, larger cores for a host's late metals, and plane waves that fade out around 390 eV. r²SCAN's energies are single points at those structures, on a 5×5×5 mesh (interpolated from a coarser one) with that cutoff at 390 eV and a search for lower electronic and magnetic states, and are extrapolated from a smearing of 0.1 eV to none. PBEsol, RPBE and optB86b-vdW gave single points on the coarse mesh, with spin only where r²SCAN has moments and with those structures stretched to each one's own lattice, and take r²SCAN's correction for the mesh. Tantalum has 13 valence electrons.", "definitions": "A solution energy is that of putting one guest atom in the crystal, and is positive where that costs energy. The guest comes from hexagonal close-packed Hf. A removed host atom goes to a reservoir at either of two limits. Each is where the host meets that pure element (body-centred cubic Ta; diamond) or, if that comes first, where the other element's vacancies cost nothing. Each method has its own limits, which are named as in r²SCAN. These are outer bounds, which ignore antisites, the host's other compounds and any that the guest would form. A relaxation volume is by how much the defect would swell a free crystal, from the cell's pressure. The strain energy is roughly what that swelling would take off the solution energy, and hasn't been taken off. A route's highest saddle includes the making of any vacancy, and so is its activation energy in equilibrium, along its easiest direction. Routes and sites that aren't listed aren't compared, and may be lower.", "known_errors": "These solution energies haven't been checked against measurements. In compounds, activation energies were on average 51% off the measured ones, and 9 of 10 were too high. That misses our mark for the values. In tests, a final mesh 1.6 times as dense moved 9 solution energies by 0.03 eV on average (0.9% of their size, and 0.06 eV at most). Cells of twice the size moved 15 solution energies by 0.05 eV on average (1.4% of their size, and 0.19 eV at most). VASP in our DFT code's place moved 9 solution energies by 0.01 eV on average (0.3% of their size, and 0.03 eV at most).", "host": {"name": "TaC", "structure": "rock salt", "space_group": "Fm-3m (225)", "r²SCAN lattice constants, Å": [4.462, 4.462, 4.462], "r²SCAN bulk modulus, GPa": 336, "supercell": "128 sites, at least 12.62 Å from their images", "formation energy, eV per atom": {"r²SCAN": -0.74, "PBEsol": -0.68, "RPBE": -0.65, "optB86b-vdW": -0.7}, "r²SCAN mean Bader charges, e": {"Ta": 2.01, "C": -2.01}, "r²SCAN chemical potentials, in eV from the pure elements'": {"Ta-rich (where C vacancies cost nothing)": {"Ta": -0.85, "C": -0.63}, "C-rich": {"Ta": -1.48, "C": 0.0}}}, "sites": {"on the Ta site": {"solution energy, eV": {"against pure Ta": {"r²SCAN": -1.01, "PBEsol": -0.86, "RPBE": -0.84, "optB86b-vdW": -0.92}, "Ta-rich (where C vacancies cost nothing)": {"r²SCAN": -1.86, "PBEsol": -1.8, "RPBE": -1.73, "optB86b-vdW": -1.72}, "C-rich": {"r²SCAN": -2.49, "PBEsol": -2.23, "RPBE": -2.14, "optB86b-vdW": -2.31}}, "agreement": "r²SCAN, PBEsol, RPBE and optB86b-vdW put its value against pure Ta from -1.01 to -0.84 eV, a spread of 17% of r²SCAN's value.", "in r²SCAN": {"guest's nearest atoms' distances, Å": {"C": [2.26, 2.26, 2.26, 2.26, 2.26, 2.26]}, "guest's Bader charge, e": 2.03, "guest's Bader volume, Å³": 10.4, "guest's moment, μB": 0.0, "relaxation volume, Å³": 2.3, "those distances in the perfect crystal, Å": {"C": [2.23, 2.23, 2.23, 2.23, 2.23, 2.23]}, "guest's distance from the site, Å": 0.0, "largest move of a host atom, Å": 0.03, "strain energy of the fixed cell, eV": 0.0, "atoms around the guest (x y z from it, Å)": "C 0.00 0.00 -2.26; C 0.00 -2.26 0.00; C 0.00 0.00 2.26; C -2.26 0.00 0.00; C 2.26 0.00 0.00; C 0.00 2.26 0.00; Ta 0.00 2.24 2.24; Ta 2.24 0.00 2.24; Ta 2.24 2.24 0.00; Ta -2.24 0.00 -2.24; Ta 0.00 2.24 -2.24; Ta 0.00 -2.24 -2.24; Ta -2.24 -2.24 0.00; Ta 2.24 0.00 -2.24; Ta 2.24 -2.24 0.00; Ta -2.24 0.00 2.24; Ta -2.24 2.24 0.00; Ta 0.00 -2.24 2.24"}}}, "compared": {"Ta-rich (where C vacancies cost nothing)": {"each route's highest saddle over the guest on its lowest site, eV": {"by Ta vacancies": {"r²SCAN": 8.2, "PBEsol": 8.99, "RPBE": 7.85, "optB86b-vdW": 8.65}}}, "C-rich": {"each route's highest saddle over the guest on its lowest site, eV": {"by Ta vacancies": {"r²SCAN": 7.57, "PBEsol": 8.56, "RPBE": 7.43, "optB86b-vdW": 8.05}}}}, "run_times": ["r²SCAN relaxation of the perfect supercell, in our DFT code (128 atoms): 65 s on 16 vCPUs (AMD EPYC).", "r²SCAN single points at the full cutoff, on the fine mesh with a search for lower electronic states, and on the coarse mesh, in our DFT code (128 atoms): 639 s on 16 vCPUs (AMD EPYC).", "single points in PBEsol, RPBE, optB86b-vdW, in our DFT code (128 atoms): 100 s on 8 vCPUs (AMD EPYC).", "relaxations of a reference crystal or molecule in each functional, in our DFT code, 8 runs (1 to 8 atoms): 4 to 14 s each on 8 vCPUs (AMD EPYC).", "a search for single sites' forms with the learned potential PET-OMat-S 1.0, which only proposes structures (128 atoms): 54 s on 4 vCPUs (Intel Xeon).", "r²SCAN relaxations of one site, in our DFT code (128 atoms): 70 s on 8 vCPUs (AMD EPYC).", "r²SCAN single points at the full cutoff, on the fine mesh with a search for lower electronic states, and on the coarse mesh, in our DFT code (128 atoms): 27 s on one H100.", "single points in PBEsol, RPBE, optB86b-vdW, in our DFT code (128 atoms): 12 s on one H100."]}